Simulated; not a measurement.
{"formula": "La4As3S", "space_group": "P2/c", "property": "band gap", "method": {"name": "HSE06, without phonons or spin–orbit coupling", "program": "dft", "known_error": "In our tests HSE06 closed several narrow gaps, of up to 0.3 eV, and an optical one of 0.75 eV. A zero can also be false where the real crystal has a lower symmetry."}, "notes": ["The calculation keeps the crystal's symmetry, so it could miss a gap that needs orbitals or charges to order, or atoms to pair."], "values": {"band_gap_eV": 0.0}, "structure": {"cell": {"a": 7.47, "b": 8.632, "c": 7.473, "beta": 109.45}, "sites": [["La", "4g", 0.2499, 0.1248, 0.0004], ["La", "4g", 0.2498, 0.3749, 0.4996], ["As", "2e", 0, 0.1268, 0.25], ["As", "2e", 0, 0.6235, 0.25], ["As", "2f", 0.5, 0.8729, 0.25], ["S", "2f", 0.5, 0.3767, 0.25]], "relaxed_in": "r²SCAN+rVV10", "starting_structure": "a guess, made by putting other elements into a known structure and scaling its cell"}, "ground_state": {"method": "r²SCAN+rVV10", "program": "dft", "energy_above_hull_meV_per_atom": 2, "band_gap_eV": 0.0, "magnetic_order": "none"}, "run_times": {"this_property": ["HSE06 single point with band energies (16 atoms, 40 k-points, bands at 9 k-points): 52 s on 32 vCPUs (Intel Xeon)."]}}